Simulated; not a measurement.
{"material": "amorphous Al₇₈Hf₁₁Ti₁₁ oxide", "family": "amorphous high-κ oxides", "design": {"base": "Al", "second": "Hf", "second_percent": 11, "third": "Ti", "third_percent": 11, "fourth": null, "fourth_percent": 0, "nitrogen": 0}, "nominal_atomic_percent": {"Al": 29.89, "Hf": 4.21, "O": 61.69, "Ti": 4.21}, "method": "One cell of this glass, which learned potentials quenched from the melt and DFT then relaxed. One cell's values scatter about the glass's. Springs kept the hot anions from pairing. So fast a quench leaves more disorder than a real glass has, and the composition may really crystallise or unmix. VASP then calculated the cells in r²SCAN+rVV10 at one k-point, without spin. A cell counts as relaxed if no force is over 0.15 eV/Å. A learned potential proposes how the ions follow a strain or a field, and directions in which it slides are pinned. That can leave one cell's modulus a fifth too high. The moduli are Voigt's averages, an upper bound. Neighbours are counted within 1.32 times the cation's usual distance to its three nearest anions, and their means are over the cations. The mean bond length averages each kind of bond's median. The formation energy is from the elements' crystals and molecules, whose runs had their own cutoff and k-meshes, with no correction. The electrons' responses are plain r²SCAN's. The spectrum is of independent electrons on a finer mesh, with the empty bands raised by HSE06's shift. Tauc's line is fitted where α is 30,000 to 100,000 per cm, and no gap is given where it ends well below the cells' lowest transitions. The index is at 633 nm, from ε∞ in a finite field, with that spectrum's dispersion.", "check_against_measurements": {"summary": "Against measurements on dense films and bulk glasses of oxides and oxynitrides, this method's mean error, and its root-mean-square error in a change, were: density 1% low and 5% (45 cases); Young's modulus 18% low and 21% (29 cases); index 1% high and 3% (34 cases); dielectric constant κ 3% low and 37% (76 cases); Tauc gap 13% low and 23% (31 cases, and 1 with no value). Over amorphous materials of all sorts, they were 1% high and 2% for 50 bond lengths, and 1% high and 13% for 53 coordination numbers. No formation energy or thermal conductivity was compared.", "properties": {"density": {"bar": "met", "least_change_taken_as_resolved": "12%"}, "Young's modulus": {"bar": "missed, with an error in a change of 21% (23% among films), against a bar of 11% and 64% for predicting no change", "least_change_taken_as_resolved": "26%"}, "refractive index": {"bar": "missed, with an error in a change of 4.1% among films, against a bar of 3.5% and 19% for predicting no change", "least_change_taken_as_resolved": "7%"}, "dielectric constant κ": {"bar": "missed, with an error in a change of 37% (45% among films), against a bar of 15% and 90% for predicting no change", "least_change_taken_as_resolved": "57%"}, "Tauc gap": {"bar": "missed, with an error in a change of 23%, against a bar of 9% and 39% for predicting no change", "least_change_taken_as_resolved": "26%"}, "mean bond length": {"bar": "missed, with an error in a change of 2.7% among films, against a bar of 2% and 22% for predicting no change", "least_change_taken_as_resolved": "4%"}, "mean coordination number": {"bar": "missed, with an error in a change of 13% (15% among films), against a bar of 10% and 69% for predicting no change", "least_change_taken_as_resolved": "17%"}}}, "atoms_in_the_cell": {"Al": 30, "Hf": 4, "O": 63, "Ti": 5}, "density_g_per_cm3": 4.146, "youngs_modulus_gpa": 146.477, "mean_coordination": 4.872, "mean_bond_length_angstrom": 1.869, "formation_energy_ev_per_atom": -3.29, "static_dielectric_constant": 11.69, "refractive_index": 1.845, "tauc_gap_ev": 4.516, "bulk_modulus_gpa": 111.127, "shear_modulus_gpa": 57.203, "electronic_dielectric_constant": 3.313, "hse06_gap_between_levels_at_gamma_ev": 4.258, "failures": [], "structure_from_the_learned_potential": {"cubic_cell_side_angstrom": 10.367, "positions_angstrom": {"Al": [[4.479, 1.807, 9.918], [5.964, 7.149, 2.512], [6.854, 4.077, 1.468], [8.59, 9.096, 9.544], [9.929, 6.619, 8.004], [9.1, 4.297, 6.276], [5.172, 2.156, 6.86], [4.433, 4.185, 2.665], [3.453, 3.359, 5.25], [3.558, 1.624, 2.294], [9.157, 4.142, 3.421], [6.61, 0.108, 5.601], [2.276, 5.385, 0.51], [10.243, 9.236, 6.869], [4.158, 9.421, 3.696], [4.212, 4.485, 8.571], [5.454, 9.74, 1.043], [9.249, 1.617, 7.923], [1.972, 5.054, 3.692], [1.098, 8.521, 0.416], [2.504, 0.26, 5.923], [8.061, 4.506, 9.025], [1.621, 0.222, 8.996], [1.791, 5.387, 6.845], [8.518, 1.82, 0.193], [0.876, 3.08, 1.589], [1.688, 2.922, 8.954], [0.66, 0.42, 1.734], [4.212, 6.563, 4.989], [6.103, 5.001, 6.726]], "Hf": [[5.639, 9.337, 8.152], [8.446, 9.115, 2.73], [5.705, 6.601, 10.114], [9.279, 6.476, 1.137]], "O": [[0.501, 4.184, 2.952], [8.483, 0.482, 9.347], [1.072, 6.691, 0.567], [0.03, 4.995, 7.209], [7.637, 4.438, 7.297], [8.733, 2.915, 9.147], [3.742, 2.694, 3.636], [0.652, 10.284, 0.047], [3.519, 1.749, 6.194], [1.55, 9.091, 2.045], [4.487, 7.796, 8.796], [9.424, 8.53, 0.643], [6.484, 2.087, 5.333], [1.857, 1.68, 2.046], [5.51, 5.487, 1.873], [9.153, 0.23, 6.723], [4.37, 2.641, 1.102], [7.248, 7.779, 3.72], [10.33, 8.608, 5.26], [9.275, 2.557, 6.325], [6.102, 0.722, 7.256], [8.7, 5.059, 4.781], [2.757, 4.744, 2.076], [5.369, 0.069, 4.378], [0.603, 1.692, 8.376], [9.12, 5.895, 9.452], [7.191, 2.349, 1.154], [8.71, 2.448, 3.748], [5.968, 6.265, 5.548], [6.787, 4.779, 10.184], [8.5, 4.716, 1.904], [1.836, 6.777, 3.987], [2.286, 8.854, 9.457], [3.887, 9.426, 6.969], [1.52, 9.83, 7.287], [2.545, 4.169, 8.011], [5.097, 8.023, 1.14], [9.816, 7.454, 2.86], [9.74, 8.444, 8.368], [4.993, 2.85, 8.61], [7.057, 10.016, 1.683], [5.194, 0.178, 9.856], [2.61, 9.502, 4.52], [3.914, 5.036, 4.196], [10.016, 10.332, 3.117], [0.994, 1.102, 5.226], [3.808, 5.46, 10.026], [6.724, 8.816, 6.373], [8.631, 6.876, 6.752], [7.935, 0.089, 4.377], [7.378, 7.072, 1.284], [9.947, 1.949, 1.214], [1.331, 3.883, 0.055], [4.841, 3.858, 6.343], [6.148, 3.492, 3.084], [6.99, 8.303, 9.284], [2.801, 1.545, 9.394], [4.631, 7.705, 3.707], [1.913, 4.293, 5.368], [4.173, 10.353, 2.131], [1.338, 6.909, 7.806], [3.276, 6.554, 6.474], [5.494, 5.62, 8.205]], "Ti": [[7.482, 7.342, 5.533], [0.999, 8.333, 3.751], [6.91, 1.904, 3.611], [9.635, 1.125, 5.0], [2.906, 8.085, 7.85]]}}, "structure_relaxed_by_dft": {"cubic_cell_side_angstrom": 10.353, "positions_angstrom": {"Al": [[4.469, 1.813, 9.872], [5.943, 7.156, 2.499], [6.846, 4.113, 1.502], [8.56, 9.06, 9.536], [9.913, 6.584, 8.018], [9.119, 4.279, 6.293], [5.191, 2.181, 6.815], [4.446, 4.22, 2.689], [3.458, 3.384, 5.249], [3.585, 1.631, 2.305], [9.221, 4.195, 3.427], [6.52, 0.131, 5.519], [2.3, 5.371, 0.489], [10.215, 9.19, 6.855], [4.016, 9.328, 3.683], [4.249, 4.5, 8.497], [5.425, 9.732, 1.023], [9.208, 1.598, 7.941], [1.997, 5.069, 3.676], [1.098, 8.492, 0.415], [2.554, 0.251, 5.933], [8.024, 4.468, 9.02], [1.606, 0.218, 8.975], [1.796, 5.388, 6.817], [8.489, 1.771, 0.247], [0.885, 3.048, 1.565], [1.694, 2.924, 8.895], [0.675, 0.396, 1.762], [4.31, 6.55, 5.017], [6.169, 5.042, 6.695]], "Hf": [[5.652, 9.346, 8.116], [8.399, 9.093, 2.685], [5.712, 6.604, 10.085], [9.274, 6.451, 1.119]], "O": [[0.548, 4.196, 2.899], [8.46, 0.458, 9.356], [1.069, 6.66, 0.54], [0.053, 4.952, 7.255], [7.64, 4.356, 7.288], [8.671, 2.872, 9.191], [3.748, 2.723, 3.629], [0.681, 10.261, 0.072], [3.507, 1.79, 6.193], [1.539, 9.032, 2.067], [4.492, 7.802, 8.763], [9.426, 8.502, 0.63], [6.388, 2.048, 5.216], [1.878, 1.664, 2.054], [5.512, 5.498, 1.866], [9.149, 0.223, 6.721], [4.41, 2.61, 1.092], [7.181, 7.827, 3.697], [10.048, 8.524, 5.255], [9.253, 2.537, 6.342], [6.118, 0.748, 7.223], [8.787, 5.089, 4.805], [2.803, 4.792, 2.066], [5.112, 10.257, 4.576], [0.579, 1.688, 8.383], [9.099, 5.845, 9.451], [7.243, 2.346, 1.329], [8.793, 2.504, 3.77], [6.054, 6.303, 5.513], [6.766, 4.739, 10.188], [8.497, 4.728, 1.93], [1.711, 6.76, 4.0], [2.266, 8.819, 9.426], [3.866, 9.466, 6.986], [1.496, 9.809, 7.258], [2.567, 4.176, 7.972], [5.078, 8.019, 1.119], [9.751, 7.437, 2.845], [9.704, 8.411, 8.353], [5.009, 2.856, 8.58], [7.066, 9.999, 1.566], [5.184, 0.184, 9.82], [2.478, 9.424, 4.549], [3.91, 5.055, 4.215], [10.003, 10.274, 3.138], [0.999, 1.099, 5.235], [3.821, 5.454, 9.968], [6.794, 8.84, 6.359], [8.53, 6.773, 6.854], [7.822, 0.154, 4.265], [7.372, 7.075, 1.272], [9.939, 1.912, 1.235], [1.365, 3.856, 0.045], [4.861, 3.909, 6.342], [6.158, 3.571, 3.125], [6.975, 8.275, 9.254], [2.803, 1.54, 9.337], [4.56, 7.641, 3.658], [1.898, 4.299, 5.345], [4.177, 10.33, 2.161], [1.309, 6.935, 7.7], [3.318, 6.55, 6.466], [5.561, 5.641, 8.184]], "Ti": [[7.604, 7.411, 5.53], [0.908, 8.315, 3.765], [7.035, 1.992, 3.516], [9.633, 1.114, 5.029], [2.914, 8.08, 7.823]]}}, "run_times": ["melt and quench on the learned potential PET-MAD-S 1.6 (with VASP's single points, to correct its pressure), 6 runs (99 to 102 atoms): 4,633 to 5,154 s each on 4 vCPUs (AMD EPYC, Intel Xeon).", "r²SCAN+rVV10 relaxation in VASP, 6 runs (99 to 102 atoms): 173 to 765 s each on 16 vCPUs (AMD EPYC, Intel Xeon).", "r²SCAN response to a field in VASP, 4 runs (99 to 102 atoms): 900 to 1,780 s each on 16 vCPUs (AMD EPYC).", "r²SCAN+rVV10 force constants in VASP, 4 runs (99 to 102 atoms): 479 to 1,392 s each on 16 vCPUs (AMD EPYC).", "r²SCAN+rVV10 elastic constants in VASP, 6 runs (99 to 102 atoms): 659 to 1,935 s each on 16 vCPUs (AMD EPYC, Intel Xeon).", "HSE06 levels in VASP, 4 runs (99 to 102 atoms): 135 to 185 s each on 16 vCPUs (AMD EPYC).", "r²SCAN optical spectrum in VASP, 4 runs (99 to 102 atoms): 279 to 729 s each on 16 vCPUs (AMD EPYC, Intel Xeon)."]}